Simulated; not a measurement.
{"formula": "Ta2V3P2", "space_group": "C2/m", "property": "electric field gradients and quadrupole couplings", "method": {"name": "r²SCAN", "program": "dft", "known_error": "In our tests on 74 crystals, 83 quadrupole couplings of various elements lay typically 10% from the measured ones, and within 25% four times in five, though small ones can be far off."}, "notes": ["The gradients are for atoms at rest. Vzz is the tensor's principal value of largest size. A coupling is the size of eQVzz/h, for the isotope's tabulated quadrupole moment Q (Stone, IAEA, INDC(NDS)-0833, 2021). A site's number counts its element's sites in the structure's order.", "Spin–orbit coupling is left out, which can move the gradients at and beside Ta. In our tests it moved some heavy elements' by next to nothing, and Bi's in Bi₂Se₃ by over half."], "caution": "Some of these results are doubtful; see the notes after them.", "structure": {"cell": {"a": 9.328, "b": 3.349, "c": 6.803, "beta": 113.17}, "sites": [["Ta", "4i", 0.3683, 0, 0.2105], ["V", "2a", 0, 0, 0], ["V", "4i", 0.1294, 0, 0.4376], ["P", "4i", 0.3369, 0, 0.7852]], "relaxed_in": "r²SCAN", "starting_structure": "a calculated one from the Alexandria database"}, "values": {"sites": {"Ta": {"Vzz_1e21_V_per_m2": 13.4, "asymmetry": 0.86, "isotope": "181Ta", "quadrupole_coupling_size_MHz": 1029, "highest_NQR_line_MHz": 203}, "V1": {"Vzz_1e21_V_per_m2": -5.51, "asymmetry": 0.28, "Vzz_axis": "along c", "isotope": "51V", "quadrupole_coupling_size_MHz": 6.93, "highest_NQR_line_MHz": 1.47}, "V2": {"Vzz_1e21_V_per_m2": -2.77, "asymmetry": 0.71, "Vzz_axis": "at 84° to its shortest bond (to P)", "isotope": "51V", "quadrupole_coupling_size_MHz": 3.48, "highest_NQR_line_MHz": 0.706}, "P": {"Vzz_1e21_V_per_m2": 2.54, "asymmetry": 0.48}}}, "ground_state": {"method": "r²SCAN", "program": "dft", "energy_above_hull_meV_per_atom": 74, "magnetic_order": "none"}, "notes_on_the_results": {"notes": ["By Löwdin's projections, V1's d orbitals hold 4.15 electrons, and dxy + dx²−y² − (dxz + dyz)/2 − dz² is −0.10, with z along the axis of Vzz; V2's d orbitals hold 4.07 electrons, and dxy + dx²−y² − (dxz + dyz)/2 − dz² is −0.06, with z along the axis of Vzz. These counts move charge from anions to cations, so they compare only between sites with like neighbours, and to about 0.03 electron. A positive imbalance makes Vzz more positive, but uneven p orbitals, which aren't counted, often outweigh it.", "At Ta and P, a coarser mesh of k-points may change the gradient by up to a quarter, or by 0.04 × 10²¹ V/m² where it is small.", "Where the asymmetry is near 1, Vzz's sign and axis say little."]}, "run_times": {"this_property": ["r²SCAN single point with electric field gradients, 2 runs (7 atoms): 21 s (1,920 k-points) and 23 s (4,125 k-points) on 16 vCPUs (AMD EPYC).", "r²SCAN single point (7 atoms, 972 k-points): 13 s on 16 vCPUs (AMD EPYC).", "Together these used 15 vCPU-minutes."]}}